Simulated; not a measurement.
{"formula": "TiCuSi", "space_group": "P-62m", "property": "magnetic ordering temperature, exchange couplings and magnons", "method": {"name": "r²SCAN linear response, with a classical Monte Carlo", "program": "The DFT code and UppASD 6.0.2"}, "notes": ["The spins are turned slightly, with all the electrons free to relax, and the energy is mapped on E = −Σ J e·e over pairs of unit vectors, so a positive J favours parallel spins.", "The Curie–Weiss temperature is much rougher than an ordering temperature, and can have the wrong sign where couplings compete.", "A coupling's neighbours are the number of such pairs that an atom of its first site has, on average.", "An element's sites are numbered as they come in the structure.", "The remaining notes are on the crystal's structure and ground state.", "r²SCAN can give a metal moments that are too large, or that the real one lacks, and can choose the wrong order."], "caution": "Some of these results are doubtful; see the notes after them.", "structure": {"cell": {"a": 6.128, "c": 3.784}, "sites": [["Ti", "3f", 0.4253, 0, 0], ["Cu", "3g", 0.7568, 0, 0.5], ["Si", "1a", 0, 0, 0], ["Si", "2d", "1/3", "2/3", 0.5]], "relaxed_in": "r²SCAN", "starting_structure": "a calculated one from the Alexandria database"}, "values": {"neel_temperature_K": 392, "mean_field_temperature_K": 481, "curie_weiss_temperature_K": 140, "model_keeps_the_order": true, "magnon_bandwidth_meV": 392, "fastest_magnon_speed_km_per_s": 85, "mean_spins_with_what_they_induce_μB": {"Ti": 0.74}, "chief_couplings": [{"pair": "Ti–Ti", "distance_Å": 3.16, "neighbours": 4, "spins": "parallel", "J_meV": 5.9}, {"pair": "Ti–Ti", "distance_Å": 3.78, "neighbours": 2, "spins": "opposed", "J_meV": -23.9}, {"pair": "Ti–Ti", "distance_Å": 4.51, "neighbours": 2, "spins": "parallel", "J_meV": 10.7}, {"pair": "Ti–Ti", "distance_Å": 4.93, "neighbours": 8, "spins": "opposed", "J_meV": 1.0}, {"pair": "Ti–Ti", "distance_Å": 6.1, "neighbours": 2, "spins": "parallel", "J_meV": 4.0}, {"pair": "Ti–Ti", "distance_Å": 6.13, "neighbours": 2, "spins": "parallel", "J_meV": 5.0}, {"pair": "Ti–Ti", "distance_Å": 6.13, "neighbours": 4, "spins": "parallel", "J_meV": 1.5}, {"pair": "Ti–Ti", "distance_Å": 7.57, "neighbours": 2, "spins": "parallel", "J_meV": 1.8}]}, "ground_state": {"method": "r²SCAN", "program": "dft", "energy_above_hull_meV_per_atom": 25, "magnetic_order": "antiferromagnetic"}, "notes_on_the_results": {"notes": ["In this calculation it is a metal. The moment on Si1 (0.10 μB) counts as induced, and not as a spin. Induced moments are by Hirshfeld's partitioning.", "All of one atom's couplings add up to: Ti +124 meV. In such a sum each counts as positive where it favours this order. The model fades them out between 12 and 24 Å, and each sum is of the faded ones, though the chief couplings are given whole. In the model, parallel spins lie 44 meV per spin above this order, with the structure held.", "In the model this order is stable against every small turn, so no spiral, canting or other order lies lower.", "Moments this small change their size as they turn, which the model leaves out, so the temperatures may be wrong by a factor of two or more.", "The magnons are from linear spin-wave theory without anisotropy. The higher magnons would be broadened by the electrons' spin flips. The model holds these small moments at a fixed size, so its magnons may be far off.", "The response is on a k-mesh of 448 points, with a smearing of 0.1 eV.", "A metal's distant couplings converge slowly. In our test on 142 metals of up to 16 atoms, by the force theorem, a k-mesh 1.5 times as fine, with the couplings faded out by 36 Å, changed the mean-field temperature by a median 1%. It changed those stiffnesses and magnon speeds that we would give as values by a median 3%, and one in ten by over 14%, and it reversed the order's stability against small turns in 9 of the metals.", "The remaining notes are on the crystal's structure and ground state.", "The crystal lies 25 meV per atom above another structure of this formula, one from the Materials Project in space group Pnma."]}, "run_times": {"this_property": ["r²SCAN single point (18 atoms, 100 k-points, spin-polarised, light settings): 35 s on 4 vCPUs (Intel Xeon).", "r²SCAN single point with exchange couplings (18 atoms, 448 k-points, spin-polarised): 17 min on 16 vCPUs (Intel Xeon).", "UppASD, classical Heisenberg Monte Carlo temperature scan with the model's ground state and spin waves (6 spins and 4,230 couplings per cell, supercells of some thousands of spins): 6.2 min on 4 vCPUs (AMD EPYC).", "Together these used 5.0 vCPU-hours."]}}